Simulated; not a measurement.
{"formula": "Sm2Zn17", "space_group": "P6_3/mmc", "property": "Bader charges", "method": {"name": "r²SCAN, with Bader's analysis of the density", "program": "our DFT code", "known_error": "In our tests on ten compounds of lanthanides with 4f in the core, our DFT code's charge on the lanthanide was 0.03 to 0.08 e higher than VASP's, and no other element's differed by more."}, "notes": ["Sites are numbered by element in the order of the structure's list, and are given only where an element's atoms differ by 0.05 e or more.", "A Bader charge is not an oxidation state: in a salt it's usually smaller, and in an alloy it also counts how the atoms share the space.", "Our own script averages the atoms' charges, and gives any maximum of the density on a bond between two like atoms of a non-metal or metalloid to those atoms.", "Electrons between the atoms, as in an electride, count as an atom's unless the density has a maximum there.", "The remaining notes are on the crystal's structure and ground state.", "Sm is calculated as trivalent, with its 4f electrons held in the core, so their moment and levels are left out. Its PAW file is pslibrary's, regenerated with an added f projector that was set by agreement with VASP."], "values": {"mean_charges_e": {"Sm": 1.45, "Zn": -0.17}, "charges_of_unlike_sites_e": {"Zn1": -0.11, "Zn2": -0.16, "Zn3": -0.17, "Zn4": -0.2}, "mean_basin_volumes_Å3": {"Sm": 19.3, "Zn": 15.2}}, "structure": {"cell": {"a": 8.901, "c": 8.677}, "sites": [["Sm", "2b", 0, 0, 0.25], ["Sm", "2c", "1/3", "2/3", 0.25], ["Zn", "4f", "1/3", "2/3", 0.6025], ["Zn", "6g", 0.5, 0, 0], ["Zn", "12j", 0.3712, 0.0415, 0.25], ["Zn", "12k", 0.1624, 0.3248, 0.0189]], "relaxed_in": "r²SCAN", "starting_structure": "a calculated one from the Materials Project"}, "ground_state": {"method": "r²SCAN", "program": "our DFT code", "energy_above_hull_meV_per_atom": 0, "magnetic_order_without_4f_moments": "none"}, "run_times": {"this_property": ["Our DFT code, r²SCAN single point with Bader charges (38 atoms, 6×6×6 k-mesh): 43 s on 16 vCPUs (AMD EPYC)."]}}